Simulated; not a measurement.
{"formula": "La2YIn3Te6", "space_group": "C2/m", "property": "large polarons", "method": {"name": "r²SCAN+rVV10, by Fröhlich's model and Feynman's solution of it, from the band masses, the Born charges and the vibrations at Γ, with the response to a field in r²SCAN", "program": "dft", "known_error": "In our tests on six simple semiconductors and halides, the electrons' coupling lay within 20% of the value that follows from measurements in five (listed by Devreese, arXiv:cond-mat/0004497) and was half of it in CuCl (whose measured phonon we took from memory), and holes, edges of d or f bands and compounds of Pb, Bi or Po weren't tested."}, "notes": ["Spin–orbit coupling is left out. Where an edge is made of the levels of In or Te, other than s levels, it can change that carrier's mass severalfold, and the other values change with the mass.", "Masses are in electron masses, at the polar phonons' energy from each band edge, and α is the Fröhlich coupling. The model leaves out short-range forces, which can trap a carrier whatever its α.", "Here k is in the reciprocal vectors of the cell that is given."], "caution": "Some of these results are doubtful; see the notes after them.", "structure": {"cell": {"a": 7.831, "b": 13.547, "c": 8.423, "beta": 108.02}, "sites": [["La", "4g", 0, 0.3336, 0], ["Y", "2a", 0, 0, 0], ["In", "2d", 0, 0.5, 0.5], ["In", "4h", 0, 0.1684, 0.5], ["Te", "4i", 0.2449, 0, 0.7694], ["Te", "8j", 0.2364, 0.1609, 0.2265]], "relaxed_in": "r²SCAN+rVV10", "starting_structure": "a calculated one from the Alexandria database"}, "values": {"electron_frohlich_coupling": null, "electron_polaron_binding_meV": null, "electron_polaron_mass_m_e": null, "hole_frohlich_coupling": 0.747, "hole_polaron_binding_meV": 12, "hole_polaron_mass_m_e": 0.22, "mean_longitudinal_polar_phonon_meV": 16}, "ground_state": {"method": "r²SCAN+rVV10", "program": "dft", "energy_above_hull_meV_per_atom": 84, "magnetic_order": "none"}, "notes_on_the_results": {"notes": ["ε∞ is 10.11 and ε₀ is 23.9, and 1/ε∞ − 1/ε₀, as a mean over directions, is 0.0569. The longitudinal polar modes that screen most lie between 10 and 21 meV.", "Electrons, at the zone-boundary point k = (0.5, 0.5, −0.5): the conductivity mass is 0.60, and α uses ⟨√m⟩² = 0.79. Summed over the polar modes, α is 1.50, and with a mean phonon of 16 meV the length √(ħ/2mω) is 17.4 Å. The polaron is bound by 24.3 meV, and its mass is 0.88. With the band's anisotropy, the coupling is taken to add to the polaron's mass as α = 2.01 would in a round band. By direction and band, the masses run from about 0.26 to 2.7 or more, so one mass stands for them only roughly. None of these numbers for the electrons counts as a value, since in r²SCAN+rVV10 another valley at the zone-boundary point k = (0, 1, 0), or a flat stretch of the band, lies within 0.05 eV of their edge, and the model leaves that out.", "Holes, at the zone-boundary point k = (0, 0, 0.5): the conductivity mass is 0.20, and α uses ⟨√m⟩² = 0.20. Summed over the polar modes, α is 0.75, and with a mean phonon of 16 meV the length √(ħ/2mω) is 34.9 Å. The polaron is bound by 12.0 meV, and its mass is 0.22.", "With so narrow a calculated gap, ε∞ and a light band's mass can be far off, and the polarons' values with them.", "The remaining notes are on the crystal's structure and ground state.", "In r²SCAN+rVV10, a gap as narrow as this crystal's is often half the real one, or less."]}, "run_times": {"this_property": ["r²SCAN+rVV10 finite-difference Γ-point phonons with their ground state (12 atoms, 63 k-points): 4.1 min on 16 vCPUs (Intel Xeon).", "r²SCAN DFPT permittivity and Born charges with their ground state (12 atoms, 63 k-points, further k-points of its own for the field's response): 2.5 min on 16 vCPUs (Intel Xeon).", "r²SCAN+rVV10 single point with band energies, 5 runs (12 atoms, 63 k-points): from 10 s (bands at 5 k-points) to 44 s (bands at 189 k-points) on 16 vCPUs (Intel Xeon), summing to 1.7 min.", "Together these used 2.2 vCPU-hours."]}}